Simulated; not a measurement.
{"formula": "La3SnSb2", "space_group": "Immm", "property": "plasma frequency and Fermi velocity", "method": {"name": "r²SCAN+rVV10", "program": "The DFT code and BoltzTraP2 26.3.1", "known_error": "In our tests on 28 metals, its plasma frequencies missed the measured ones by 13% in the median and were mostly too high, most of all in the magnets Fe and FeSn, at 1.7 and 2.6 times the measured."}, "notes": ["BoltzTraP2 interpolated the bands from 438 irreducible k-points. The sums over the Fermi surface are at 300 K, without spin–orbit coupling. The plasma frequency is Drude's, unscreened. All electrons are taken to have one mean free path λ, which isn't calculated. Correlations that make electrons heavier are left out."], "structure": {"cell": {"a": 4.547, "b": 6.526, "c": 14.104}, "sites": [["La", "2a", 0, 0, 0], ["La", "4i", 0, 0, 0.3292], ["Sn", "2d", 0.5, 0, 0.5], ["Sb", "4j", 0.5, 0, 0.166]], "relaxed_in": "r²SCAN+rVV10", "starting_structure": "a calculated one from the Alexandria database"}, "values": {"plasma_frequency_eV": 3.06, "rms_fermi_velocity_1e5_m_per_s": 4.72, "resistivity_times_mean_free_path_1e-16_ohm_m2": 25.8, "lowest_plasma_frequency_eV": 2.4, "highest_plasma_frequency_eV": 3.42, "resistivity_times_mean_free_path_along_best_axis_1e-16_ohm_m2": 21.3, "resistivity_times_mean_free_path_along_worst_axis_1e-16_ohm_m2": 39.3}, "ground_state": {"method": "r²SCAN+rVV10", "program": "dft", "energy_above_hull_meV_per_atom": 95, "magnetic_order": "none"}, "notes_on_the_results": {"notes": ["The plasma frequency is 3.42 eV along b, 3.26 along a and 2.40 along c, with a root mean square of 3.06. On their own k-mesh, these sums have 0.56 states per eV and atom at the Fermi level.", "The resistivity times λ is 21.3 × 10⁻¹⁶ Ω m² along b, 22.8 along a and 39.3 along c, with a harmonic mean of 25.8."]}, "run_times": {"this_property": ["r²SCAN+rVV10 single point with band energies (6 atoms, 240 k-points, bands at 66 k-points): 15 s on 4 vCPUs (Intel Xeon).", "r²SCAN+rVV10 single point with band energies, 4 runs (6 atoms, 240 k-points): from 12 s (bands at 188 k-points) to 22 s (bands at 320 k-points) on 16 vCPUs (Intel Xeon), summing to 68 s.", "BoltzTraP2, band interpolation and Boltzmann transport, 3 runs (6 atoms): from 3 s (5 bands, 66 irreducible k-points) to 4 s (5 bands, 438 irreducible k-points) on 4 vCPUs (AMD EPYC), summing to 11 s.", "Together these used 20 vCPU-minutes."]}}